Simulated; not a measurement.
{"film": "amorphous Ga–Zn oxide (Ga:Zn = 1:5)", "defect": "one added H", "series": "Added H atoms in amorphous Ga–Zn oxide (Ga:Zn = 1:5), from site to site", "method": "Plane-wave PAW DFT in our DFT code, at the one k-point (¼, ¼, ¼) and at the film's own fixed lattice. r²SCAN found the structures, with the middle of a smooth cutoff at 330 eV in the searches and then at 540 eV. HSE06, DD-PBE0 and HISS are single points at those structures, at 510 eV. DD-PBE0 has 1/ε∞ = 0.288 of exact exchange, by the film's calculated ε∞, and HISS is a double range-separated hybrid. An even number of electrons was relaxed without spin, and then tested for a lower magnetic state in r²SCAN, but in the hybrids only at saddles with a narrow gap. \"HSE06, relaxed\" is no single point, but has each structure converged again in HSE06. At each charge DFT relaxed starting structures about the site, and for a full shell that stayed there a learned potential proposed more. The lowest form at the site was taken, which needn't be the lowest in the cell. Where hops were searched, it then settled, step by step, into any lower minimum that it reaches with its electrons kept, either over less than 0.2 eV or, if that minimum is no hop away, by a way no higher than its lowest hop. Values are for the settled form unless they say otherwise. H was searched throughout one sphere, of radius 3.5 Å about an O, so its forms lie at different places. At +1 it's a hydroxyl. At −1 it was searched as H⁻ on metal, and separately as a hydroxyl beside two electrons that metals trap within 4.2 Å of the H, and a level takes the lower of those in each method unless it says otherwise. That second search mostly began by drawing two metals together as the O between them made way. It had no learned potential, hops or settling, so how fast its form arises is unknown, and charge 0 wasn't started from it. A formation energy has the Fermi level at the conduction edge, counts O from ½O₂ and H from ½H₂ at rest, and has Kumagai and Oba's correction for a charge's images. A level (q/q′) is the Fermi level at which those charges tie. Levels are counted from the same method's conduction edge in the perfect cell, with its atoms at rest, so a negative one is in the gap and a positive one in the band. That edge is at Γ, from a 2×2×2 mesh. Electrons that spread over more than a quarter of the atoms are the band's, and give no value. Atoms' shares and charges, lengths and harmonic wavenumbers are r²SCAN's. A free energy adds the ideal gas and three modes for each atom that comes or goes, and no other change in the film's vibrations or edges. To see whether the glass itself had relaxed, each full shell's form was undone, with any missing O put back in the best of up to 25 holes. A form one hop away wasn't, and may include such a gain. It's the end of one of the lowest few hops, and others may end lower. In, Ga and Zn count as bonded to O within 2.65, 2.35 and 2.5 Å, and to H within 2.45, 2.2 and 2.25. A bond to O is broken or made if it passes that by 0.15 Å on both sides. Coordinates are in Å from the O, the vacant site, the H or the middle of two H.", "film's_making": "The film is modelled by 7 cubic, periodic and stoichiometric cells of 150 atoms, with no surface and no hydrogen of their own. A learned potential cooled each from a melt, at 30 K/ps from 1,900 to 700 K, at no pressure. Most compositions were cooled more slowly, but those like this one then tend to crystallise. 1 more of this film's cells was dropped for beginning to crystallise. r²SCAN relaxed the cells to zero pressure, though a cube keeps a shear stress of about 1 GPa, and aged them: it put a vacancy (neutral, and +2) or a proton at each O, or a hydride beside each metal atom, relaxed, undid that and relaxed again, and kept any form that was over 0.04 eV lower with no O–O or metal–metal bond. A wider search can still find lower ones. A sputtered or ALD film isn't made so, and its structure may differ.", "known_errors": "At 34 sites r²SCAN's search was repeated with twice the effort and another seed. Of their 60 forms, 49 kept their energy within 0.05 eV. Seven came out lower, by up to 0.4 eV (about 30% of r²SCAN's gap), and four higher, by up to 0.75. Forms in five compositions were relaxed again in cells eight times as large, in r²SCAN at the lower cutoff and with no new search. Some bare vacancies then gave their electrons to the band, and fell by 0.4 to 1.5 eV (30% of r²SCAN's gap or more), so the small cell can hold forms that a film wouldn't. They were all three neutral ones whose filled level lay within 0.3 eV of the conduction edge, three of 13 from there to 0.7, and seven of nine at +1 within 0.6, but none of 13 deeper forms. With electrons kept at the defect, 39 levels moved by 0.05 eV (root mean square; 4% of that gap), and 81 formation energies by 0.06, but 20 others, in which more than five atoms move over 0.5 Å, by 0.18 (15%). At the same structures, 16 r²SCAN levels differed in VASP by 0.04 eV, and 40 formation energies by 0.07 (root mean squares; 3 and 5% of the gap). From each method's conduction edge, 29 levels lay on average 0.57 eV higher in r²SCAN than in the RPA with G₀W₀'s edge, and 0.40 higher in HSE06 (19 and 14% of G₀W₀'s gap). DD-PBE0's and HISS's differed from the RPA's by 2 and 5% of it (root mean squares), though their gaps are 17% wider. Those tests were made before the hydroxyl was searched at −1. With about twice the starts its energy stayed within 0.05 eV at 17 of 24 sites, fell at six, by up to 0.3 eV (about 25% of r²SCAN's gap), and rose at one, by 0.4. A site then also starts from the whole cell's other minima, which lowered about one in eight, by a median of 0.3 eV and up to 1.2. Others may be missed by as much. In cells eight times as large, 20 forms with two electrons trapped beside one H were relaxed again too. Five of the nine whose filled level lay over r²SCAN's conduction edge or within 0.3 eV of it gave them to the band, but none of 11 deeper ones. With their electrons kept, their levels moved by 0.05 eV (root mean square; 3% of r²SCAN's gap). With the hydroxyl, 13 r²SCAN levels differed in VASP by 0.02 eV (2% of the gap), and 11 lay on average 0.57 eV over the RPA's, HSE06's 0.36 over, DD-PBE0's 0.04 under and HISS's 0.06 over (19, 12, 1 and 2% of G₀W₀'s gap). The correction for images puts its whole charge at the H, which by a model of two point charges lowers its level by about 0.02 eV.", "lab_check": "We found no measured thermodynamic level or formation energy of this defect in an amorphous film, so those and their trends with composition are unchecked. r²SCAN and HSE06 make H a shallow donor in crystalline ZnO, In₂O₃ and β-Ga₂O₃, as H or muonium is observed to be, while DD-PBE0 and HISS put its (+1/−1) level 0.3 eV under β-Ga₂O₃'s conduction edge. In dense amorphous InGaZnO₄ each method makes the lowest H⁺ stabler than the lowest H⁻ up to the conduction edge, in all eight cells, and in HSE06 no neutral atom was stable at any of 58 sites, as measured carriers and muons imply. A hydroxyl beside two trapped electrons, which was searched after that check, is stabler than the cell's lowest H⁺ at the edge in one of them in DD-PBE0 and HISS, and in none in r²SCAN or HSE06. With no bar set, H⁻'s filled level there (at the 50 or so sites where it stood out from the valence band) was on average 27% shallower in HSE06 than a measured state that grows with H but may be OH's, and 3 to 6% deeper in HISS and DD-PBE0. Five of hydrogen's harmonic wavenumbers in crystalline ZnO and In₂O₃ were 5.3% from measured ones in r²SCAN (root mean square, with the stretches' anharmonicity taken out), which just misses our bar of 5%. HSE06's gap of amorphous InGaZnO₄ is 21% under measured ones, and DD-PBE0's and HISS's are 8 to 9% over.", "cell": {"atoms": "Ga12 Zn60 O78", "side_Å": 12.24, "film's_density_g/cm³": 5.27}, "site": "cell 6, site 113, an O that was chosen at random, apart from its cell's others", "cell's_gap_eV": {"r²SCAN": 1.38, "HSE06": 2.57, "DD-PBE0": 3.63, "HISS": 3.46, "HSE06, relaxed": 2.59}, "calculated_static_permittivity_in_the_correction": 11.1, "charges": [{"charge": "+1", "starting_structures": "55, of which 22 went to another place or bonding", "hydrogen_is": "a hydroxyl", "hydrogen": [{"nearest_O_Å": 0.991, "next_O_Å": 1.76, "between_those_O_Å": 2.72, "nearest_O's_metals": "Ga at 1.90 Å (4 O), Zn at 2.19 Å (4 O), Zn at 2.41 Å (4 O)", "Bader_charge_e": 0.62}], "from_the_chosen_site_Å": 3.8, "film's_change": {"furthest_move": "Zn by 1.31 Å", "move_over_0.5_Å": "5 Zn and 1 O", "bonds_broken": "4 Zn–O", "bonds_made": "5 Zn–O"}, "atoms_within_3.5_Å_xyz": "H 0.00 0.00 0.00; O -0.87 -0.22 -0.42; O 1.48 0.83 0.45; Zn -0.43 1.04 -2.15; Ga -1.08 -1.89 -1.29; Zn 2.16 -0.79 1.20; Zn -1.98 0.40 1.63; Zn 1.92 1.65 -1.29; O 1.44 0.56 -2.80; Ga 1.66 2.18 1.70; O 1.16 -2.27 1.99; O -1.79 2.25 1.52; O -0.37 -1.57 -2.92; O -1.23 -0.65 3.03; O 0.32 2.90 -1.86", "H's_wavenumbers_cm⁻¹": [3226, 980, 965], "formation_energy_eV": {"r²SCAN": -0.27, "HSE06": 0.01, "DD-PBE0": 0.45, "HISS": 0.33, "HSE06, relaxed": 0.01}, "of_which_the_images'_correction_in_r²SCAN_eV": 0.11}, {"charge": "0", "searched_without": "any start from the hydroxyl beside trapped electrons, which with one electron may be a form too, and the lowest", "starting_structures": "2, of which 1 trapped their charge elsewhere in the film and 1 gave electrons to the conduction band", "no_form": "r²SCAN found none here, and the hybrids weren't tried."}, {"charge": "−1", "searched_as": "H⁻ on metal", "starting_structures": "45, of which 8 went to another place or bonding", "hydrogen_is": "H on metal", "hydrogen": [{"nearest_O_Å": 2.677, "its_metals": "Zn at 1.56 Å (3 O)", "Bader_charge_e": -0.4}], "from_the_chosen_site_Å": 2.89, "film's_change": {"furthest_move": "O by 1.29 Å", "move_over_0.5_Å": "2 O and 2 Zn", "bonds_broken": "3 Zn–O", "bonds_made": "1 Zn–O"}, "atoms_within_3.5_Å_xyz": "H 0.00 0.00 0.00; Zn -1.14 -1.00 0.38; Ga 1.80 0.53 1.83; O 0.75 2.07 1.52; Zn 2.21 -1.43 -0.63; O 2.08 -1.28 1.29; O 1.34 -0.94 -2.34; O -1.18 -2.45 -0.99; Zn 0.13 2.95 -0.11; Ga 0.73 0.77 -2.77; O -1.86 2.39 -0.38; O -2.87 -0.36 1.07; Zn -0.60 -1.60 -2.61; O -1.06 0.28 -2.93; Zn -2.48 1.52 1.28; O 1.21 2.32 -1.86; Zn 0.58 -1.93 2.53; O -1.24 -2.30 1.94; O 0.48 -0.06 3.27; Zn -2.46 1.22 -1.84; O 3.12 1.15 0.50", "H's_wavenumbers_cm⁻¹": [1714, 577, 516], "highest_filled_Kohn–Sham_level_with_over_8%_on_H,_where_near_or_over_the_valence_edge_eV": {"HSE06": -2.28, "DD-PBE0": -3.32, "HISS": -3.11, "HSE06, relaxed": -2.28}, "formation_energy_eV": {"r²SCAN": 0.86, "HSE06": 0.69, "DD-PBE0": 0.23, "HISS": 0.34, "HSE06, relaxed": 0.67}, "of_which_the_images'_correction_in_r²SCAN_eV": 0.1, "to_add_for_a_free_energy_eV": {"for its H, against 0.05 bar of H₂": {"100 °C": 0.28}}}, {"charge": "−1", "searched_as": "a hydroxyl beside two trapped electrons", "starting_structures": "88, of which 23 gave electrons to the conduction band, 11 went to another place or bonding and 4 trapped their charge elsewhere in the film", "hydrogen_is": "a hydroxyl", "hydrogen": [{"nearest_O_Å": 0.987, "next_O_Å": 1.73, "between_those_O_Å": 2.71, "nearest_O's_metals": "Zn at 2.01 Å (4 O), Zn at 2.04 Å (4 O), Zn at 2.24 Å (5 O)", "Bader_charge_e": 0.59}], "trapped_electrons": {"of_the_highest_filled_level": "Zn with 2 O has 25% (and gains 0.65 e), Zn with 3 O has 17% (and gains 0.41 e)", "closest_of_those_metals": "Zn–Zn at 2.40 Å, against 3.13 in the perfect film"}, "from_the_chosen_site_Å": 2.82, "film's_change": {"furthest_move": "O by 1.47 Å", "move_over_0.5_Å": "1 O and 1 Zn", "bonds_broken": "3 Zn–O", "bonds_made": "1 Zn–O"}, "atoms_within_3.5_Å_xyz": "H 0.00 0.00 0.00; O 0.81 -0.03 0.57; O -1.46 -0.02 -0.93; Zn 1.72 0.94 -1.23; Zn -0.41 -1.38 -1.82; Ga -2.28 -0.30 0.68; Zn 0.08 0.92 2.22; O 0.30 2.28 -0.86; Zn 1.57 -1.88 0.81; O -1.87 1.26 1.60; O -1.68 -2.01 1.14; O 0.77 -0.17 -2.82; O 0.64 -2.74 -0.85; Zn -1.49 2.57 -0.01", "H's_wavenumbers_cm⁻¹": [3256, 1164, 898], "trapped_electrons'_Kohn–Sham_level_eV": {"r²SCAN": 0.0, "HSE06": -0.56, "DD-PBE0": -1.47, "HISS": -0.99, "HSE06, relaxed": -0.6}, "formation_energy_eV": {"r²SCAN": 0.91, "HSE06": 0.74, "DD-PBE0": 0.33, "HISS": 0.55, "HSE06, relaxed": 0.72}, "of_which_the_images'_correction_in_r²SCAN_eV": 0.13, "to_add_for_a_free_energy_eV": {"for its H, against 0.05 bar of H₂": {"100 °C": 0.45}}, "relaxed_at_+1,_in_r²SCAN_at_the_lower_cutoff": {"over_the_form_given_at_+1_eV": 0.26, "film's_furthest_atom_from_its_first_place_Å": 1.62}}], "level_(+1/−1)_from_the_conduction_edge_eV": {"r²SCAN": 0.57, "HSE06": 0.34, "DD-PBE0": -0.11, "HISS": 0.01, "HSE06, relaxed": 0.33}, "that_level_with_each_form_at_−1_eV": {"searched as H⁻ on metal": {"r²SCAN": 0.57, "HSE06": 0.34, "DD-PBE0": -0.11, "HISS": 0.01, "HSE06, relaxed": 0.33}, "searched as a hydroxyl beside two trapped electrons": {"r²SCAN": 0.59, "HSE06": 0.36, "DD-PBE0": -0.06, "HISS": 0.11, "HSE06, relaxed": 0.36}}, "stable_charge_at_the_conduction_edge,_before_any_hop": {"r²SCAN": "+1", "HSE06": "+1", "DD-PBE0": "−1", "HISS": "+1", "HSE06, relaxed": "+1"}, "those_methods_agree_on_it": false, "repeats": [{"method": "r²SCAN in VASP 6.6.1, with its usual PAW potentials (In_d, Ga_d, Zn, O and H), at 600 eV and at the same k-point and structures. Where a filled level lies within 0.5 eV of the conduction edge, the lower of a singlet and a triplet is taken. A charged cell's PBEsol start warns of BRMIX, as it begins from neutral atoms. The gases, the alignment, the gap and the edge are VASP's own, the last two from a run at Γ alone.", "cell's_gap_eV": 1.33, "formation_energy_by_charge,_with_the_first_form_at_−1_eV": {"+1": -0.25, "−1": 0.83}, "level_(+1/−1)_with_the_first_form_at_−1,_from_the_conduction_edge_eV": 0.54}], "notes": ["At charge +1, it settled outside the places or the bonding that were searched, and the values are for where it went.", "At charge +1, the film doesn't go back once the defect is undone, but in r²SCAN stays 0.09 eV over where it began.", "In the first form at −1, the film doesn't go back once the defect is undone, but in r²SCAN stays 0.71 eV over where it began.", "In the second form at −1, in r²SCAN, the highest filled level lies over the conduction edge or within 0.3 eV of it, so in a larger cell the band may take its electrons."], "note_on_the_runs": "A run of rough relaxations has up to four, with the time of all and the steps of the longest.", "run_times": ["rough r²SCAN relaxations of a search, in our DFT code, 56 runs (150 to 151 atoms): 62 to 2,106 s each on 4 vCPUs (AMD EPYC, Intel Xeon).", "relaxations with a learned potential, and not DFT, 2 runs (151 atoms): 5 to 7 s each on one shared H100.", "r²SCAN relaxation and single point, in our DFT code, 6 runs (150 to 151 atoms): 120 to 641 s each on 8 vCPUs (AMD EPYC, Intel Xeon).", "single points in HSE06, DD-PBE0, HISS, with the search for lower states, in our DFT code, 4 runs (150 to 151 atoms): 37 to 67 s each on one H100.", "HSE06 relaxation and single point, in our DFT code, 4 runs (150 to 151 atoms): 18 to 27 s each on one H100.", "r²SCAN force constants by finite differences, in our DFT code, 3 runs (151 atoms): 369 to 871 s each on 8 vCPUs (Intel Xeon).", "the molecule H₂ in each method, in our DFT code (2 atoms): 46 s on one H200.", "single points in r²SCAN, HSE06, DD-PBE0, HISS, with the search for lower states, in our DFT code (150 atoms): 99 s on one H100.", "single points in HSE06, with the search for lower states, in our DFT code (150 atoms): 33 s on one H100."]}